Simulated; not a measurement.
{"formula": "Sr3InP", "space_group": "C2/m", "property": "band gap", "method": {"name": "HSE06, without phonons or spin–orbit coupling, but for the values that name the coupling", "program": "dft", "known_error": "In our tests HSE06 closed several narrow gaps, of up to 0.3 eV, and an optical one of 0.75 eV. A zero can also be false where the real crystal has a lower symmetry."}, "structure": {"cell": {"a": 13.725, "b": 5.977, "c": 9.32, "beta": 105.85}, "sites": [["Sr", "4i", 0.08, 0, 0.2137], ["Sr", "4i", 0.1821, 0, 0.6362], ["Sr", "4i", 0.3593, 0, 0.1025], ["In", "4i", 0.4136, 0, 0.5592], ["P", "4i", 0.1394, 0, 0.9322]], "relaxed_in": "r²SCAN+rVV10", "starting_structure": "a calculated one from the Alexandria database"}, "values": {"band_gap_eV": 0.0, "band_gap_with_spin_orbit_eV": 0.0}, "ground_state": {"method": "r²SCAN+rVV10", "program": "dft", "energy_above_hull_meV_per_atom": 70, "band_gap_eV": 0.0, "magnetic_order": "none"}, "notes_on_the_results": {"notes": ["When HSE06 is made self-consistent with spin–orbit coupling, there is still no gap."]}, "run_times": {"this_property": ["HSE06 single point with band energies (10 atoms, 50 k-points, bands at 13 k-points): 29 s on 16 vCPUs (AMD EPYC).", "r²SCAN+SOC single point with band energies (10 atoms, 72 k-points, with a search for the band edges over many further k-points): 19 s on 16 vCPUs (AMD EPYC).", "HSE06+SOC single point with band energies (10 atoms, 50 k-points, bands at 5 k-points): 2.3 min on 32 vCPUs (AMD EPYC).", "r²SCAN single point (10 atoms, 30 k-points): 7 s on 4 vCPUs (AMD EPYC).", "r²SCAN single point (10 atoms, 288 k-points): 11 s on 16 vCPUs (AMD EPYC).", "r²SCAN single point with band energies (10 atoms, 162 k-points, bands at 164 k-points): 10 s on 16 vCPUs (AMD EPYC).", "Together these used 92 vCPU-minutes."]}}